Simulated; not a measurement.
{"formula": "CuP2", "space_group": "P2_1/c", "property": "spin–orbit splittings at the band edges", "method": {"name": "r²SCAN with spin–orbit coupling", "program": "dft", "known_error": "In our tests on 11 semiconductors with no atom heavier than tellurium, r²SCAN's split-off energies were typically 5% under the measured ones (in Carrier and Wei, arXiv:cond-mat/0403409), while its gaps are usually too narrow, and its spin splittings have had only one test against measurement (Sakano et al., arXiv:1205.3005)."}, "notes": ["The bands, and so the gap, were made self-consistent with spin–orbit coupling, with no atom moved.", "The crystal has an inversion, which with time reversal keeps every level twofold, so no band's spins are split.", "Coordinates of k are in the reciprocal axes of the conventional cell."], "values": {"r²SCAN_gap_without_the_coupling_eV": 1.0, "r²SCAN_gap_with_the_coupling_eV": 1.0, "valence_top_at": "near k = (0.01, 0, −0.23)", "conduction_bottom_at": "near k = (0.07, 0, 0.18)", "valence_spin_splitting_meV": 0, "valence_spin_splitting_coefficient_α_eV_Å": 0, "conduction_spin_splitting_meV": 0, "conduction_spin_splitting_coefficient_α_eV_Å": 0}, "measured": ["The measured band gap is 1.55 eV, at room temperature, by optical absorption, on a single crystal, taken here to be of the form with space group P2_1/c (Wold, Report AD-A067595, 1979).", "A measured gap includes the effects of vibrations and of spin–orbit coupling, which usually narrow it, and an optical one is lower again by the exciton's binding. Where the gap is indirect, a value that isn't said to be direct or indirect may be the lowest direct gap.", "Measured: band gap 1.51 eV (optical absorption edge at room temperature)."], "structure": {"cell": {"a": 5.769, "b": 4.792, "c": 7.507, "beta": 112.52}, "sites": [["Cu", "4e", 0.1459, 0.0399, 0.42], ["P", "4e", 0.2448, 0.7202, 0.6996], ["P", "4e", 0.4072, 0.1164, 0.0807]], "relaxed_in": "r²SCAN", "starting_structure": "a measured one from the Crystallography Open Database"}, "ground_state": {"method": "r²SCAN", "program": "dft", "energy_above_hull_meV_per_atom": 0, "magnetic_order": "none"}, "notes_on_the_results": {"notes": ["Without the coupling, neither edge is a threefold level that lies clear of the other bands, so no split-off energy is given.", "The remaining notes are on the crystal's structure and ground state.", "At its size, the gap in r²SCAN is typically 20 to 40% too narrow, by our tests, and can be under half the real one."]}, "run_times": {"this_property": ["r²SCAN+SOC single point with band energies (12 atoms, 48 k-points, with a search for the band edges): 5.8 min on 16 vCPUs (Intel Xeon)."]}}